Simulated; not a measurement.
{"material": "amorphous HfSiO₄", "defect": "Ge in place of Hf", "method": "These results are calculated by density functional theory, in the hybrid HSE06 unless a key names another functional. The film is modelled by 6 periodic cells, with no surface, which were chosen from 8 for a low energy, a wide gap and few dangling bonds. First the learned potential PET-MAD-S 1.6 quenched them from the melt at about 70 K/ps, with springs to keep hot anions from pairing. r²SCAN then aged each by keeping whichever of over 100 local disturbances lowered it, and r²SCAN+rVV10 relaxed it to zero stress. Plain r²SCAN then relaxed its atoms once more. Each site is a random Hf atom of a cell. The film only relaxes about the defect, and isn't melted or annealed with it, so an impurity that was there during growth may be bonded otherwise. Our plane-wave PAW DFT code relaxed each charge at fixed volume and spin, first in r²SCAN (500 eV) from distorted starts and from the neighbouring charges' structures, and then in HSE06 (450 eV) from the best of those, at Γ. Spin–orbit coupling and zero-point motion are left out. Charged cells have Kumagai and Oba's correction, and vertical levels that of Gake et al., both in our own code, with the film's dielectric constants from perturbation theory in r²SCAN, at Γ in one to three of its cells.", "known_error": "In our tests, mostly on vacancies, H and main-group guests in oxides and nitrides, a site's thermodynamic level in HSE06 moved by 0.05 eV in VASP at the same structures (root mean square), by 0.2 in a cell four times as large, and by 0.2 with 60% more starts, which moved a mean of six sites by 0.1. Most hardly moved, and a few by 1 eV or more. Those starts moved HSE06's vertical levels by 0.4 eV, and formation energies in both HSE06 and r²SCAN by 0.2, apart from two sites in Si₃N₄. Where we compared them, HSE06's gaps of such cells lay from about 1.5 eV under measured ones (SiO₂ and AlN) to about 1 over (Nb₂O₅), so whether a level near an edge is in a real film's gap isn't settled.", "check_against_measurements": "In HSE06, eleven vertical levels in amorphous oxides were 0.9 eV from measured absorption, photoemission and detrapping energies (root mean square), which misses our bar of 0.6, though an absorption also has the attraction that these leave out. The error in a change was 1.2 eV, against 2.1 for predicting none. HSE06's thermodynamic levels in two silicate glasses failed against redox potentials in melts: under 80% of pairs were in order, and changes were worse than predicting none. A melt compensates each charge and these cells don't, and the errors follow the defect's charge, by about 1 eV for each unit.", "definitions": "A level is the Fermi level at which two relaxed charges are equal in energy, whatever barrier lies between them. A vertical level keeps the atoms of its first charge, and has no attraction between electron and hole. Each method's edges are its own highest filled and lowest empty levels of the same cell with nothing added. They can be tail states, and they and the film's own traps can lie on the miscoordinated atoms that a fast quench leaves. U is the level at which a charge gains an electron less that at which it loses one. It is given only at sites where every carrier is on or beside the defect, and the spin on the Ge changes in both steps with no bond between anions made or broken, so its mean needn't be the difference of the mean levels. A carrier counts as spread if under about half of it lies in a sphere of 15 atoms' volume. So small a cell can't hold a shallow, hydrogen-like state. A state with no unpaired electron is spin-restricted. Each method has its own state of each charge, which is the lowest that it found, except that one with a spread carrier has to be 0.7 eV lower to count, and one with a carrier trapped elsewhere 0.5 eV. Charges that weren't tried can be lower, as the film itself can trap further carriers. A bond is any contact within 0.45 Å of the covalent radii's sum that no third atom bridges at over 80°. Formation energies have the Fermi level at the method's own valence edge, and exchange atoms with Ge and hcp Hf. They leave out what the glass itself gained, where undoing the defect shows a gain. If the Ge held all the change, its formal valence would be the charge plus 4. An atom's spin or share is that in its Voronoi cell.", "charges_tried": ["+1", "0", "−1", "−2"], "site": "3 of 6", "place_angstrom": [9.3, 8.92, 10.45], "bonds_of_the_Hf_that_was_there_in_r2scan": "O at 1.94, O at 2.03, O at 2.08, O at 2.09, O at 2.20, O at 2.49 Å", "the_host_cells_atoms_by_number_of_bonds_in_r2scan": {"Hf": {"5": 3, "6": 9, "7": 6}, "O": {"2": 35, "3": 35, "4": 2}, "Si": {"4": 18}}, "structure_before_relaxing_made_from_the_r2scan_host": {"lattice_angstrom": [[11.518, -0.113, 0.34], [-0.113, 11.461, 0.199], [0.34, 0.199, 11.289]], "positions_angstrom": {"Hf1": [7.66, 9.2, 2.18], "Hf2": [6.88, 6.23, 3.73], "Hf3": [9.66, 10.24, 7.6], "Hf4": [7.88, 3.55, 4.8], "Hf5": [10.28, 5.76, 9.98], "Hf6": [1.87, 8.16, 2.47], "Hf7": [10.61, 1.58, 5.61], "Hf8": [7.27, 6.75, 11.38], "Hf9": [7.3, 0.22, 5.04], "Hf10": [2.53, 3.62, 5.85], "Hf11": [1.2, 1.51, 1.29], "Hf12": [2.42, 6.29, 8.42], "Hf13": [11.29, 7.45, 7.28], "Hf14": [5.84, 5.38, 6.86], "Hf15": [1.48, 0.86, 7.5], "Hf16": [9.59, 0.59, 2.69], "Hf17": [4.98, 1.98, 6.75], "O18": [6.54, 9.59, 6.0], "O19": [5.34, 0.03, 6.17], "O20": [5.98, 5.49, 8.83], "O21": [7.21, 1.67, 10.68], "O22": [5.86, 9.75, 2.57], "O23": [10.62, 7.07, 11.47], "O24": [10.53, 7.1, 2.91], "O25": [0.44, 6.56, 8.76], "O26": [6.72, 6.99, 5.91], "O27": [11.37, 9.42, 6.47], "O28": [9.76, 3.47, 5.84], "O29": [6.53, 2.09, 5.36], "O30": [7.47, 4.14, 2.76], "O31": [2.27, 10.68, 8.38], "O32": [4.5, 3.94, 6.6], "O33": [4.78, 9.69, 8.24], "O34": [9.92, 5.5, 7.9], "O35": [4.1, 11.14, 3.84], "O36": [10.92, 6.75, 5.5], "O37": [9.6, 9.0, 1.24], "O38": [0.94, 3.48, 1.36], "O39": [8.79, 10.44, 9.35], "O40": [4.07, 6.64, 6.83], "O41": [8.59, 7.06, 9.86], "O42": [3.47, 5.2, 9.66], "O43": [3.64, 10.18, 10.57], "O44": [4.86, 0.98, 9.79], "O45": [3.94, 9.11, 5.83], "O46": [4.98, 6.28, 3.23], "O47": [0.95, 9.36, 3.75], "O48": [2.9, 8.11, 9.14], "O49": [2.88, 7.24, 4.4], "O50": [5.47, 6.03, 11.29], "O51": [6.28, 4.71, 4.91], "O52": [9.72, 2.86, 8.24], "O53": [4.51, 0.02, 1.01], "O54": [0.67, 8.42, 0.95], "O55": [7.76, 8.18, 4.07], "O56": [0.88, 2.35, 5.79], "O57": [3.36, 9.27, 2.07], "O58": [7.47, 6.99, 1.95], "O59": [11.11, 0.34, 1.5], "O60": [1.78, 7.71, 6.72], "O61": [3.01, 4.6, 4.2], "O62": [3.63, 1.87, 4.95], "O63": [3.06, 2.02, 7.4], "O64": [8.87, 5.54, 4.36], "O65": [5.37, 3.51, 10.48], "O66": [1.83, 4.95, 7.04], "O67": [8.08, 4.77, 0.2], "O68": [8.18, 10.69, 3.71], "O69": [2.5, 6.3, 2.16], "O70": [0.56, 1.94, 8.87], "O71": [9.82, 1.42, 10.4], "O72": [8.67, 0.18, 6.36], "O73": [10.49, 8.63, 8.75], "O74": [10.81, 3.91, 10.33], "O75": [2.63, 1.03, 11.13], "O76": [8.84, 8.62, 6.59], "O77": [10.95, 2.26, 3.45], "O78": [10.83, 11.32, 4.65], "O79": [7.52, 8.84, 11.43], "O80": [8.19, 11.25, 1.25], "O81": [11.07, 0.33, 7.19], "O82": [8.67, 1.66, 4.22], "O83": [1.79, 11.28, 5.4], "O84": [9.98, 4.26, 1.9], "O85": [8.54, 2.22, 1.32], "O86": [6.26, 2.34, 8.23], "O87": [11.47, 4.84, 3.86], "O88": [7.74, 4.32, 6.9], "O89": [2.12, 1.01, 2.9], "Si90": [3.19, 7.68, 5.93], "Si91": [7.57, 8.34, 5.68], "Si92": [10.4, 6.05, 4.17], "Si93": [11.27, 3.71, 2.73], "Si94": [9.3, 4.13, 7.3], "Si95": [10.69, 7.78, 1.45], "Si96": [8.47, 3.89, 1.51], "Si97": [5.95, 2.17, 9.79], "Si98": [3.33, 9.64, 9.08], "Si99": [4.42, 10.41, 2.42], "Si100": [5.05, 9.92, 6.68], "Si101": [5.02, 5.05, 10.07], "Si102": [3.41, 5.94, 3.43], "Si103": [0.46, 10.37, 4.87], "Si104": [4.0, 0.22, 10.91], "Si105": [8.57, 1.3, 11.39], "Si106": [2.99, 0.63, 4.18], "Si107": [10.66, 2.5, 9.55], "Ge108": [9.3, 8.92, 10.45]}}, "gap_in_hse06_ev": 6.04, "gap_in_r2scan_ev": 4.88, "levels": [{"charges": "+1/0", "above_valence_edge_in_hse06_ev": 0.28, "below_conduction_edge_in_hse06_ev": 5.76, "above_valence_edge_in_r2scan_ev": -0.39, "notes_on_hse06": ["Here the spin changes on the atoms beside the Ge, and hardly on the Ge itself."]}, {"charges": "0/−1", "above_valence_edge_in_hse06_ev": 3.98, "below_conduction_edge_in_hse06_ev": 2.06, "above_valence_edge_in_r2scan_ev": 3.09}, {"charges": "−1/−2", "above_valence_edge_in_hse06_ev": 3.68, "below_conduction_edge_in_hse06_ev": 2.35, "above_valence_edge_in_r2scan_ev": 2.86}, {"charges": "0/−2", "above_valence_edge_in_hse06_ev": 3.83, "below_conduction_edge_in_hse06_ev": 2.21, "above_valence_edge_in_r2scan_ev": 2.98}], "vertical_levels": [{"from_charge": "+1", "to_charge": "0", "above_valence_edge_in_hse06_ev": 2.17, "below_conduction_edge_in_hse06_ev": 3.87}, {"from_charge": "0", "to_charge": "−1", "above_valence_edge_in_hse06_ev": 6.14, "below_conduction_edge_in_hse06_ev": -0.1, "notes_on_hse06": ["Here it lies within the conduction band."]}, {"from_charge": "−1", "to_charge": "0", "above_valence_edge_in_hse06_ev": 1.9, "below_conduction_edge_in_hse06_ev": 4.13}, {"from_charge": "−1", "to_charge": "−2", "above_valence_edge_in_hse06_ev": 5.5, "below_conduction_edge_in_hse06_ev": 0.54}, {"from_charge": "−2", "to_charge": "−1", "above_valence_edge_in_hse06_ev": 1.63, "below_conduction_edge_in_hse06_ev": 4.41}], "u_by_charge_in_hse06_ev": {"−1": -0.29}, "states_in_hse06": [{"charge": "+1", "unpaired_electrons": 1, "carriers": "on or beside the defect", "lowest_of_the_charges_tried_at_fermi_levels": "below 0.28 eV", "formation_energy_in_r2scan_ev": 6.3, "correction_included_in_hse06_ev": -0.01, "bonds_of_the_added_Ge": "O at 1.74, O at 1.81, O at 1.85, O at 1.87, O at 2.09 Å", "atoms_with_most_spin": [{"atom": "O79", "spin": 0.83, "from_the_added_atom_angstrom": 2.1, "bonds": "Ge at 2.09, Hf at 2.26, Hf at 2.31 Å"}, {"atom": "O58", "spin": 0.12, "from_the_added_atom_angstrom": 3.6, "bonds": "Hf at 1.97, Hf at 2.13, Hf at 2.25 Å"}], "other_minima": [{"uncorrected_energy_over_this_in_hse06_ev": -0.48, "unpaired_electrons": 1, "carriers": "some trapped elsewhere in the film"}, {"uncorrected_energy_over_this_in_hse06_ev": 0.12, "unpaired_electrons": 1}, {"uncorrected_energy_over_this_in_hse06_ev": 0.21, "unpaired_electrons": 1, "carriers": "some trapped elsewhere in the film"}], "unpaired_electrons_tried_in_either_method": [1], "starts": {"HSE06": 4, "r²SCAN": 12}, "largest_force_ev_per_angstrom": 0.016, "relaxed_positions_of_atoms_that_moved_over_0.15_angstrom": {"Hf5": [10.46, 5.69, 10.0], "Hf8": [7.25, 6.54, 11.34], "O21": [7.18, 1.51, 10.72], "O23": [11.0, 6.52, 11.66], "O24": [10.32, 7.24, 2.86], "O37": [9.54, 8.65, 0.68], "O39": [8.67, 10.2, 9.42], "O41": [8.77, 7.03, 10.02], "O58": [7.35, 7.1, 1.81], "O67": [7.96, 4.63, 0.23], "O80": [8.29, 11.13, 1.24], "O84": [9.89, 4.11, 1.92], "O87": [11.41, 4.97, 3.74], "Si95": [10.71, 7.61, 1.3], "Ge108": [9.24, 8.77, 10.23]}}, {"charge": "0", "unpaired_electrons": 0, "lowest_of_the_charges_tried_at_fermi_levels": "above 0.28 eV and below 3.83 eV", "formation_energy_in_r2scan_ev": 5.9, "bonds_of_the_added_Ge": "O at 1.72, O at 1.76, O at 1.80, O at 1.81 Å", "other_minima": [{"uncorrected_energy_over_this_in_hse06_ev": 0.09, "unpaired_electrons": 0}], "unpaired_electrons_tried_in_either_method": [0], "starts": {"HSE06": 2, "r²SCAN": 10}, "largest_force_ev_per_angstrom": 0.031, "relaxed_positions_of_atoms_that_moved_over_0.15_angstrom": {"Hf3": [9.62, 10.24, 7.4], "Hf6": [1.75, 8.11, 2.39], "Hf8": [7.4, 6.65, 11.37], "O22": [5.79, 9.7, 2.34], "O23": [10.38, 7.01, 11.62], "O24": [10.85, 6.92, 2.93], "O37": [9.65, 8.98, 1.88], "O39": [8.21, 10.08, 8.83], "O41": [8.5, 6.92, 9.62], "O54": [0.6, 8.35, 0.83], "O68": [8.04, 10.72, 3.69], "O73": [10.31, 8.68, 8.79], "O76": [8.9, 8.61, 6.37], "O79": [7.9, 8.77, 11.25], "O87": [11.48, 4.68, 3.99], "Ge108": [8.76, 8.7, 9.71]}}, {"charge": "−1", "unpaired_electrons": 1, "carriers": "on or beside the defect", "formation_energy_in_r2scan_ev": 8.99, "correction_included_in_hse06_ev": 0.36, "bonds_of_the_added_Ge": "O at 1.77, O at 1.91, O at 1.91, O at 2.01 Å", "atoms_with_most_spin": [{"atom": "Ge108", "spin": 0.54}, {"atom": "O79", "spin": 0.12, "from_the_added_atom_angstrom": 1.9, "bonds": "Ge at 1.91, Hf at 2.10, Hf at 2.14 Å"}], "unpaired_electrons_tried_in_either_method": [1], "starts": {"HSE06": 1, "r²SCAN": 13}, "largest_force_ev_per_angstrom": 0.025, "relaxed_positions_of_atoms_that_moved_over_0.15_angstrom": {"Hf3": [9.65, 10.16, 7.44], "O23": [10.55, 6.9, 11.72], "O24": [10.92, 6.98, 3.0], "O36": [10.99, 6.63, 5.58], "O37": [9.62, 8.94, 1.86], "O39": [8.42, 10.14, 8.98], "O55": [7.59, 8.19, 3.99], "O76": [8.89, 8.64, 6.33], "O87": [11.48, 4.69, 3.96], "Ge108": [9.06, 8.91, 10.07]}}, {"charge": "−2", "unpaired_electrons": 0, "carriers": "on or beside the defect", "lowest_of_the_charges_tried_at_fermi_levels": "above 3.83 eV", "formation_energy_in_r2scan_ev": 11.86, "correction_included_in_hse06_ev": 1.01, "bonds_of_the_added_Ge": "O at 1.80, O at 1.98, O at 2.30 Å", "unpaired_electrons_tried_in_either_method": [0, 2], "starts": {"HSE06": 1, "r²SCAN": 17}, "largest_force_ev_per_angstrom": 0.026, "relaxed_positions_of_atoms_that_moved_over_0.15_angstrom": {"Hf3": [9.67, 10.12, 7.5], "Hf6": [1.74, 8.1, 2.36], "Hf8": [7.53, 6.8, 11.23], "O22": [5.77, 9.69, 2.41], "O23": [10.35, 7.0, 11.71], "O24": [10.94, 6.92, 2.93], "O25": [0.53, 6.63, 8.87], "O34": [10.19, 5.46, 7.82], "O37": [9.64, 8.98, 2.04], "O39": [8.66, 10.49, 9.14], "O41": [8.6, 6.6, 9.62], "O42": [3.51, 5.29, 9.8], "O50": [5.68, 6.15, 11.18], "O54": [0.57, 8.39, 0.82], "O55": [7.57, 8.18, 4.0], "O68": [8.0, 10.73, 3.68], "O73": [10.39, 8.56, 8.59], "O76": [8.83, 8.66, 6.36], "O79": [7.86, 8.86, 11.31], "O84": [9.99, 4.15, 2.02], "O87": [11.49, 4.67, 4.0], "Ge108": [9.49, 9.58, 10.45]}}]}